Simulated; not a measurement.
{"formula": "LiPaCl6", "space_group": "C2/m", "property": "band gap under pressure", "method": {"name": "r²SCAN+rVV10, from cells of slightly less and more volume with the shape and atoms relaxed, at 0 K", "program": "dft", "known_error": "In our tests of r²SCAN on nine mostly stiff crystals without moments, the gap's dE/d ln V was on average 1.0 eV from the measured one and its dE/dP 7 meV per GPa, though a soft crystal's error per GPa can be many times that."}, "notes": ["Its molecules, chains or layers are only weakly bound to one another, so the modulus, and any slope per GPa, is rough.", "The slopes leave out spin–orbit coupling, which can change them.", "The remaining notes are on the crystal's structure and ground state.", "Few compounds of Pa have been made, so a missing competing phase is likelier than usual.", "Where empty 5f levels set the gap, that in r²SCAN+rVV10 can be far narrower than a hybrid functional's, and we haven't tested it against measurement.", "With spin–orbit coupling a gap in r²SCAN+rVV10 is usually too narrow, so it needn't be nearer the real one than the gap without."], "caution": "Some of these results are doubtful; see the notes after them.", "structure": {"cell": {"a": 6.364, "b": 10.959, "c": 6.354, "beta": 108.5}, "sites": [["Li", "2a", 0, 0, 0], ["Pa", "2d", 0, 0.5, 0.5], ["Cl", "4i", 0.2523, 0, 0.7445], ["Cl", "8j", 0.25, 0.3405, 0.753]], "relaxed_in": "r²SCAN+rVV10", "starting_structure": "a calculated one from the Alexandria database"}, "values": {"gap_slope_with_pressure_meV_per_GPa": 4.5, "gap_slope_with_log_volume_eV": -0.07, "least_direct_gap_slope_with_log_volume_eV": -0.11, "hydrostatic_bulk_modulus_GPa": 14.7}, "ground_state": {"method": "r²SCAN+rVV10", "program": "dft", "energy_above_hull_meV_per_atom": 0, "band_gap_eV": 2.77, "band_gap_with_spin_orbit_eV": 2.63, "magnetic_order": "none"}, "notes_on_the_results": {"notes": ["With 2% less and more volume (steps of 0.02 in ln V), and the shape and atoms relaxed, the pressure changes by +0.33 and −0.26 GPa, which is a bulk modulus of 14.7 GPa. Each 1% of volume changes a by 0.22%, b by 0.57% and c by 0.22%, and the angles too.", "The r²SCAN+rVV10 gap changes by +3 meV when squeezed and by 0 meV when stretched, so dE/d ln V is −0.07 eV and dE/dP is 4.5 meV per GPa. The two sides differ, so that slope is rough.", "The least direct gap changes by +4 meV when squeezed and by −1 meV when stretched, so its dE/d ln V is −0.11 eV and its dE/dP is 7.5 meV per GPa. The two sides differ, so that slope is rough.", "A slope of under 1 eV in the volume is within the method's error, so even its sign is unsure."]}, "run_times": {"this_property": ["r²SCAN+rVV10 relaxation in a fixed cell, 9 runs (8 atoms, 192 k-points): from 9 s (1 step) to 29 s (3 steps) on 16 vCPUs (Intel Xeon), summing to 2.1 min.", "r²SCAN+rVV10 single point with band energies, 3 runs (8 atoms): from 15 s (45 k-points, bands at 53 k-points) to 16 s (36 k-points, bands at 60 k-points) on 4 vCPUs (Intel Xeon), summing to 47 s.", "Together these used 38 vCPU-minutes."]}}